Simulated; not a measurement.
{"formula": "Li4RhNbO6", "space_group": "C2", "property": "Bader charges", "method": {"name": "r²SCAN, with Bader's analysis of the density", "program": "our DFT code", "known_error": "In our tests on over 100 crystals, our DFT code's and VASP's mean charges of an element differed by 0.01 e in the median, and by about 0.3 e at most, in perchlorates, where our DFT code's match a calculation with all the electrons."}, "notes": ["A Bader charge is not an oxidation state: in a salt it's usually smaller, and in an alloy it also counts how the atoms share the space.", "Our own script averages the atoms' charges, and gives any maximum of the density on a bond between two like atoms of a non-metal or metalloid to those atoms.", "The remaining notes are on the crystal's structure and ground state.", "In our tests on compounds of Rh, Ir, Pd, Pt or Au with oxygen or a halogen, the gap in r²SCAN was typically 30 to 50% narrower than HSE06's, which may itself be too wide."], "structure": {"cell": {"a": 5.071, "b": 8.793, "c": 5.157, "beta": 108.88}, "sites": [["Li", "2a", 0, 0, 0], ["Li", "2a", 0, 0.3152, 0], ["Li", "2a", 0, 0.6741, 0], ["Li", "2b", 0, 0.1616, 0.5], ["Rh", "2b", 0, 0.8291, 0.5], ["Nb", "2b", 0, 0.4955, 0.5], ["O", "4c", 0.2371, 0.6579, 0.739], ["O", "4c", 0.2429, 0.336, 0.7383], ["O", "4c", 0.2447, 0.4938, 0.2642]], "relaxed_in": "r²SCAN", "starting_structure": "a calculated one from the Open Quantum Materials Database"}, "values": {"mean_charges_e": {"Li": 0.9, "Rh": 1.26, "Nb": 2.8, "O": -1.28}, "mean_basin_volumes_Å3": {"Li": 2.9, "Rh": 11.6, "Nb": 8.7, "O": 12.8}}, "ground_state": {"method": "r²SCAN", "program": "our DFT code", "energy_above_hull_meV_per_atom": 14, "magnetic_order": "none"}, "run_times": {"this_property": ["Our DFT code, r²SCAN single point with Bader charges (12 atoms, 360 k-points): 18 s on 4 vCPUs (AMD EPYC)."]}}